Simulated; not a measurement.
{"formula": "NbGa3", "space_group": "I4/mmm", "property": "Seebeck coefficient against doping and temperature", "of": {"carriers": "holes"}, "method": {"name": "Boltzmann equation at a constant relaxation time, on HSE06's bands with spin–orbit coupling, as our own script fitted them to its levels and r²SCAN's", "program": "The DFT code and BoltzTraP2 26.3.1", "known_error": "In our tests on five undoped semimetals at 300 K, it had the wrong sign in two, and missed the measured coefficients by 8 to 79 μV/K, while it gave another, Fe₂VAl, a false gap of about 1 eV. In later tests with the DFT code on ScAs and WSi₂, whose bands overlap by over 1 eV, it had the right signs, and missed their small coefficients by up to 7 μV/K. Our only test on a doped crystal whose bands overlap by over 0.1 eV in r²SCAN was Cu₃SbSe₄, which is really a semiconductor, and there it missed measured coefficients by up to 370 μV/K."}, "notes": ["BoltzTraP2 interpolated the bands from 778 k-points that symmetry leaves distinct, and misses further points near the edges by about 6 meV.", "Each mass is that of one parabolic band with as many holes and the same conductivity or Seebeck coefficient. Those are of the holes alone, and count the undoped crystal's own among them.", "The values without an axis are for grains of all orientations side by side.", "While one sign of carrier conducts, the coefficient depends on how the relaxation time changes with energy, and not on its length. The second set of values has scattering in proportion to the density of states, which in doped crystals missed measurements by more, nearly always falling short, and sometimes had the wrong sign. Among undoped semimetals it had the measured sign in CoSi, NbP, NbAs, TaAs and ScAs, but on r²SCAN's bands not in Fe₂VAl.", "Doping only moves the Fermi level in the static crystal's bands, which is crude at 10²¹ per cm³. Phonon drag and polarons are left out, and whether the crystal can be so doped or so heated isn't calculated."], "caution": "Some of these results are doubtful; see the notes after them.", "structure": {"cell": {"a": 3.791, "c": 8.721}, "sites": [["Nb", "2a", 0, 0, 0], ["Ga", "2b", 0, 0, 0.5], ["Ga", "4d", 0, 0.5, 0.25]], "relaxed_in": "r²SCAN", "starting_structure": "a measured one from the Crystallography Open Database"}, "values": {"net_doping_per_cm3": [1e+18, 1e+19, 1e+20, 1e+21], "seebeck_coefficient_microvolt_per_K": {"300 K": [-7, -7, -6, 19], "600 K": [-1, -1, 1, 26], "900 K": [6, 6, 8, 30]}, "seebeck_coefficient_with_scattering_by_density_of_states_microvolt_per_K": {"300 K": [-32, -31, -26, 12], "600 K": [-40, -40, -38, 1], "900 K": [-36, -36, -35, -10]}, "seebeck_coefficient_by_axis_microvolt_per_K": {"a": {"300 K": [4, 4, 4, 13], "600 K": [14, 14, 14, 21], "900 K": [23, 23, 23, 28]}, "c": {"300 K": [-35, -35, -35, 40], "600 K": [-36, -35, -32, 41], "900 K": [-28, -28, -24, 34]}}, "conductivity_over_relaxation_time_1e18_per_ohm_m_s": {"300 K": [83, 83, 82, 90], "600 K": [86, 86, 86, 95], "900 K": [89, 89, 90, 99]}, "conductivity_over_relaxation_time_by_axis_1e18_per_ohm_m_s": {"a": {"300 K": [90, 90, 90, 100], "600 K": [90, 90, 91, 110], "900 K": [90, 91, 92, 110]}, "c": {"300 K": [70, 70, 65, 62], "600 K": [78, 77, 74, 74], "900 K": [88, 87, 85, 86]}}, "undoped_seebeck_coefficient_microvolt_per_K": {"300 K": -7, "600 K": -1, "900 K": 6}, "undoped_seebeck_coefficient_with_scattering_by_density_of_states_microvolt_per_K": {"300 K": -32, "600 K": -40, "900 K": -36}, "undoped_seebeck_coefficient_by_axis_microvolt_per_K": {"a": {"300 K": 4, "600 K": 14, "900 K": 23}, "c": {"300 K": -35, "600 K": -36, "900 K": -29}}, "undoped_conductivity_over_relaxation_time_1e18_per_ohm_m_s": {"300 K": 83, "600 K": 86, "900 K": 89}, "undoped_conductivity_over_relaxation_time_by_axis_1e18_per_ohm_m_s": {"a": {"300 K": 90, "600 K": 90, "900 K": 90}, "c": {"300 K": 70, "600 K": 78, "900 K": 88}}, "undoped_carriers_of_each_sign_per_cm3": {"300 K": 4.5e+20, "600 K": 5e+20, "900 K": 5.6e+20}, "fermi_level_below_the_valence_band_top_eV": {"300 K": [0.41, 0.41, 0.43, 0.54], "600 K": [0.4, 0.41, 0.42, 0.54], "900 K": [0.39, 0.4, 0.41, 0.53]}, "conductivity_mass_in_electron_masses": {"300 K": [0.27, 0.27, 0.28, 0.36], "600 K": [0.29, 0.29, 0.3, 0.38], "900 K": [0.32, 0.32, 0.32, 0.41]}, "seebeck_mass_in_electron_masses": {"300 K": [0.5, 0.51, 0.56, 1.2], "600 K": [0.62, 0.62, 0.66, 0.99], "900 K": [0.68, 0.68, 0.71, 0.91]}, "highest_power_factor_over_relaxation_time_1e10_W_per_m_K2_s": {"300 K": 3.4, "600 K": 6.5, "900 K": 9.1}, "doping_at_that_power_factor_per_cm3": {"300 K": 1e+21, "600 K": 1e+21, "900 K": 1e+21}, "seebeck_coefficient_at_that_power_factor_microvolt_per_K": {"300 K": 19, "600 K": 26, "900 K": 30}, "overlap_of_these_bands_eV": 0.57}, "ground_state": {"method": "r²SCAN", "program": "dft", "energy_above_hull_meV_per_atom": 0, "magnetic_order": "none"}, "notes_on_the_results": {"notes": ["The bands are r²SCAN's, corrected by a fit to HSE06's own levels at 93 k-points. Near the edges the fit misses a point that is left out of it by about 24 meV, on average.", "The bands have an overlap of 0.57 eV, against an overlap of 0.49 eV in r²SCAN with spin–orbit coupling. A narrow gap or an overlap can change much with the method, and these results with it.", "Within 0.3 eV of their top, the valence bands have maxima at a point near k = (0, 0, 0.61) (2 valleys). Here k is in the reciprocal axes of the conventional cell. Valleys with a barrier of under 15 meV between them count as one.", "If the real crystal has a gap, even HSE06 may leave it too narrow or closed, since the structure was relaxed without one, which can move the bonds that set it.", "The undoped crystal's own electrons and holes change the coefficient by 10 μV/K or more up to 10²¹ per cm³ at 300 K, up to 10²¹ at 600 K and up to 10²¹ at 900 K, and the second set's often at heavier doping and lower temperature too. Those values, of which some even have their sign reversed, hang on the overlap, and on giving electrons and holes the same relaxation time.", "The undoped values hang on the overlap, and the coefficient above all on the assumption that electrons and holes have the same relaxation time. At 900 K the two sets disagree even in its sign, so the bands alone don't settle it.", "The highest power factor is sought among the dopings of 10¹⁷ to 10²¹ per cm³ that give the coefficient the carriers' own sign, and leave the Fermi level within 0.5 eV of the overlap. At 300, 600 and 900 K it is still rising at one of those limits. At 300, 600 and 900 K its coefficient is under 100 μV/K in size, so the carriers' own conduction of heat would leave a poor thermoelectric."]}, "run_times": {"this_property": ["r²SCAN+SOC single point with band energies, 8 runs (4 atoms, 864 k-points): from 7 s (bands at 78 k-points) to 11 s (bands at 128 k-points) on 16 vCPUs (AMD EPYC), summing to 75 s.", "r²SCAN+SOC single point with band energies, 3 runs (4 atoms, 864 k-points): from 11 s (bands at 20 k-points) to 13 s (bands at 4 k-points) on 4 vCPUs (AMD EPYC), summing to 36 s.", "Gaussian-process model of a hybrid's correction to the bands, 5 runs: 2 to 3 s each on 4 vCPUs, summing to 11 s.", "HSE06+SOC single point with band energies, 4 runs (4 atoms, 147 k-points, light settings): from 23 min to 29 min (both of those: bands at 17 k-points) on 16 vCPUs (AMD EPYC), summing to 1.8 h.", "BoltzTraP2, band interpolation and Boltzmann transport (4 atoms, 6 bands, 778 irreducible k-points): 55 s on 4 vCPUs (AMD EPYC).", "BoltzTraP2, band interpolation and search for valleys (4 atoms, 6 bands, 778 irreducible k-points): 48 s on 4 vCPUs (AMD EPYC).", "Together these used 29 vCPU-hours."]}}